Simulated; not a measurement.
{"formula": "YNbO4", "space_group": "I4_1/a", "property": "electric field gradients and quadrupole couplings", "method": {"name": "r²SCAN", "program": "dft", "known_error": "In our tests on 74 crystals, 83 quadrupole couplings of various elements lay typically 10% from the measured ones, and within 25% four times in five, though small ones can be far off."}, "notes": ["The gradients are for atoms at rest. Vzz is the tensor's principal value of largest size. A coupling is the size of eQVzz/h, for the isotope's tabulated quadrupole moment Q (Stone, IAEA, INDC(NDS)-0833, 2021).", "The remaining notes are on the crystal's structure and ground state.", "A measured crystal that otherwise matches it is reported with a distortion to a lower symmetry, which the calculated one lacks.", "In a wide-gap oxide of Ti, V, Nb, Ta, Mo or W, the gap in r²SCAN is typically 0 to 15% below the measured edge of absorption, by our tests."], "values": {"sites": {"Y": {"Vzz_1e21_V_per_m2": -1.78, "asymmetry": 0.0}, "Nb": {"Vzz_1e21_V_per_m2": 8.32, "asymmetry": 0.0, "Vzz_axis": "along c", "isotope": "93Nb", "quadrupole_coupling_size_MHz": 64.4, "highest_NQR_line_MHz": 10.7}, "O": {"Vzz_1e21_V_per_m2": 1.56, "asymmetry": 0.17, "isotope": "17O", "quadrupole_coupling_size_MHz": 0.967, "highest_NQR_line_MHz": 0.289}}}, "structure": {"origin_choice": 2, "cell": {"a": 5.198, "c": 10.983}, "sites": [["Y", "4a", 0, 0.25, 0.125], ["Nb", "4b", 0, 0.25, 0.625], ["O", "16f", 0.1774, 0, 0.2853]], "relaxed_in": "r²SCAN", "starting_structure": "a calculated one from the Materials Project"}, "ground_state": {"method": "r²SCAN", "program": "dft", "energy_above_hull_meV_per_atom": 0, "magnetic_order": "none"}, "notes_on_the_results": {"notes": ["By Löwdin's projections, Nb's d orbitals hold 3.09 electrons, and dxy + dx²−y² − (dxz + dyz)/2 − dz² is +0.07, with z along the axis of Vzz. These counts move charge from anions to cations, so they compare only between sites with like neighbours, and to about 0.03 electron. A positive imbalance makes Vzz more positive, but uneven p orbitals, which aren't counted, often outweigh it."]}, "run_times": {"this_property": ["r²SCAN single point with electric field gradients (12 atoms, 245 k-points): 9 s on 4 vCPUs (AMD EPYC).", "r²SCAN single point (12 atoms, 245 k-points): 5 s on 4 vCPUs (AMD EPYC).", "Together these used 56 vCPU-seconds."]}}